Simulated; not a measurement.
{"formula": "CaCuAl3", "space_group": "I4mm", "property": "Bader charges", "method": {"name": "r²SCAN, with Bader's analysis of the density", "program": "our DFT code", "known_error": "In our tests on over 100 crystals, our DFT code's and VASP's mean charges of an element differed by 0.01 e in the median, and by about 0.3 e at most, in perchlorates, where our DFT code's match a calculation with all the electrons."}, "notes": ["Sites are numbered by element in the order of the structure's list, and are given only where an element's atoms differ by 0.05 e or more.", "A Bader charge is not an oxidation state: in a salt it's usually smaller, and in an alloy it also counts how the atoms share the space.", "Our own script averages the atoms' charges, and gives any maximum of the density on a bond between two like atoms of a non-metal or metalloid to those atoms.", "Electrons between the atoms, as in an electride, count as an atom's unless the density has a maximum there."], "values": {"mean_charges_e": {"Ca": 1.36, "Cu": -2.19, "Al": 0.27}, "charges_of_unlike_sites_e": {"Al1": -0.38, "Al2": 0.6}, "mean_basin_volumes_Å3": {"Ca": 14.1, "Cu": 27.3, "Al": 17.7}}, "structure": {"cell": {"a": 4.133, "c": 11.076}, "sites": [["Ca", "2a", 0, 0, 0], ["Cu", "2a", 0, 0, 0.3871], ["Al", "2a", 0, 0, 0.6065], ["Al", "4b", 0, 0.5, 0.2619]], "relaxed_in": "r²SCAN", "starting_structure": "a calculated one from the Alexandria database"}, "ground_state": {"method": "r²SCAN", "program": "our DFT code", "energy_above_hull_meV_per_atom": 21, "magnetic_order": "none"}, "run_times": {"this_property": ["Our DFT code, r²SCAN single point with Bader charges (5 atoms, 864 k-points): 12 s on 4 vCPUs (AMD EPYC)."]}}